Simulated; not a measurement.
{"formula": "Pt8Cu2Sn", "space_group": "C2/m", "property": "electric field gradients and quadrupole couplings", "method": {"name": "r²SCAN", "program": "dft", "known_error": "These runs use's own PAW data, which differ from the ground state's."}, "notes": ["The gradients are for atoms at rest. Vzz is the tensor's principal value of largest size. A coupling is the size of eQVzz/h, for the isotope's tabulated quadrupole moment Q (Stone, IAEA, INDC(NDS)-0833, 2021). A site's number counts its element's sites in the structure's order.", "Spin–orbit coupling is left out, which can move the gradients at and beside Pt and Sn. In our tests it moved some heavy elements' by next to nothing, and Bi's in Bi₂Se₃ by over half."], "caution": "Some of these results are doubtful; see the notes after them.", "values": {"sites": {"Pt1": {"Vzz_1e21_V_per_m2": 2.95, "asymmetry": 0.94, "Vzz_axis": "at 61° to its shortest bond (to Cu)"}, "Pt2": {"Vzz_1e21_V_per_m2": 4.58, "asymmetry": 0.22, "Vzz_axis": "at 61° to its shortest bond (to Cu)"}, "Pt3": {"Vzz_1e21_V_per_m2": -8.37, "asymmetry": 0.2, "Vzz_axis": "at 38° to its shortest bond (to Cu)"}, "Pt4": {"Vzz_1e21_V_per_m2": -7.69, "asymmetry": 0.24, "Vzz_axis": "at 36° to its shortest bond (to Cu)"}, "Cu": {"Vzz_1e21_V_per_m2": -1.05, "asymmetry": 0.85, "isotope": "63Cu", "quadrupole_coupling_size_MHz": 5.6, "highest_NQR_line_MHz": 3.12}, "Sn": {"Vzz_1e21_V_per_m2": 4.82, "asymmetry": 0.75}}}, "structure": {"cell": {"a": 14.046, "b": 3.962, "c": 6.183, "beta": 105.55}, "sites": [["Pt", "4i", 0.0966, 0, 0.4557], ["Pt", "4i", 0.183, 0, 0.917], ["Pt", "4i", 0.357, 0, 0.8014], ["Pt", "4i", 0.4503, 0, 0.2769], ["Cu", "4i", 0.2729, 0, 0.3637], ["Sn", "2a", 0, 0, 0]], "relaxed_in": "r²SCAN", "starting_structure": "a calculated one from the Alexandria database"}, "ground_state": {"method": "r²SCAN", "program": "dft", "energy_above_hull_meV_per_atom": 56, "magnetic_order": "none"}, "notes_on_the_results": {"notes": ["By Löwdin's projections in the DFT code, Pt2's d orbitals hold 9.02 electrons, and dxy + dx²−y² − (dxz + dyz)/2 − dz² is −0.03, with z along the axis of Vzz; Pt3's d orbitals hold 9.07 electrons, and dxy + dx²−y² − (dxz + dyz)/2 − dz² is +0.03, with z along the axis of Vzz; Pt4's d orbitals hold 9.06 electrons, and dxy + dx²−y² − (dxz + dyz)/2 − dz² is −0.02, with z along the axis of Vzz. These counts move charge from anions to cations, so they compare only between sites with like neighbours, and to about 0.03 electron. A positive imbalance makes Vzz more positive, but uneven p orbitals, which aren't counted, often outweigh it.", "The gradient at Pt1, Pt2, Pt3 and Pt4 is what is left of large parts that cancel.", "At Cu and Sn, a coarser mesh of k-points may change the gradient by up to a quarter, or by 0.04 × 10²¹ V/m² where it is small.", "We haven't compared a gradient at Pt1, Pt2, Pt3 and Pt4 with measurement, so the known error doesn't cover it.", "Where the asymmetry is near 1, Vzz's sign and axis say little."]}, "run_times": {"this_property": ["r²SCAN single point with electric field gradients (11 atoms, 1,280 k-points): 78 s on 16 vCPUs (Intel Xeon).", "r²SCAN single point with electric field gradients on a coarser k-mesh as a check (11 atoms, 600 k-points): 56 s on 4 vCPUs (Intel Xeon).", "r²SCAN single point (11 atoms, 600 k-points): 41 s on 16 vCPUs (Intel Xeon).", "Together these used 35 vCPU-minutes."]}}